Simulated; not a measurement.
{"material": "amorphous Ge₃₂Sb₂₇Te₄₁", "family": "selector and phase-change alloys", "design": {"base": "Te", "second": "Ge", "second_percent": 32, "third": "Sb", "third_percent": 27, "fourth": null, "fourth_percent": 0}, "nominal_atomic_percent": {"Ge": 32.0, "Sb": 27.0, "Te": 41.0}, "method": "One cell of this glass, which learned potentials quenched from the melt and DFT then relaxed. One cell's values scatter about the glass's. The melts were cooled under a load, which was chosen to bring six trial glasses near their measured densities. So fast a quench leaves more disorder than a real glass has, and the composition may really crystallise or unmix. The cells were relaxed in r²SCAN+rVV10 at one k-point, without spin, first by VASP and then more tightly by our DFT code, which moved this cell's atoms by up to 0.43 Å. The density, the neighbours, the spectrum and HSE06's levels are our DFT code's, of the cells as it left them. The moduli, the formation energy and any dielectric constant are VASP's, of the cells as VASP had left them. A cell counts as relaxed if no force is over 0.15 eV/Å. A learned potential proposes how the ions follow a strain or a field, and directions in which it slides are pinned. That can leave one cell's modulus a fifth too high. The moduli are Voigt's averages, an upper bound. Neighbours are counted within 0.4 Å of the sum of their covalent radii but not across four-membered rings, and their means are over the atoms. The mean bond length averages each kind of bond's median. The formation energy is from the elements' crystals and molecules, whose runs had their own cutoff and k-meshes, with no correction. The electrons' responses are plain r²SCAN's. The spectrum is our DFT code's, of independent electrons on a 2×2×2 mesh, with the empty bands raised by HSE06's shift. Tauc's line is fitted where α is 100,000 to 400,000 per cm. The index is at 1550 nm, from that spectrum alone. The index leaves out the defects' absorption, below the Tauc gap or under 0.25 eV in r²SCAN. A nearly gapless cell's index can be a fifth from the others'. In plain r²SCAN this cell's gap is 0.25 eV at Γ, but 0.15 eV on the spectrum's mesh, so a gap at Γ overstates its band gap.", "check_against_measurements": {"summary": "Against measurements on chalcogenide films and glasses, this method's mean error, and its root-mean-square error in a change, were: density 3% low and 4% (32 cases, and 1 with no value); Young's modulus 14% low and 20% (32 cases); index 7% high and 11% (18 cases); dielectric constant κ 4% high and 24% (8 cases, and 2 with no value); Tauc gap 22% low and 29% (27 cases). Over amorphous materials of all sorts, they were 1% high and 2% for 50 bond lengths, and 1% high and 13% for 53 coordination numbers. Between like materials the Tauc gap did no better than predicting no change. There were too few cases to judge dielectric constant κ. No formation energy or thermal conductivity was compared. The check didn't have our DFT code's relaxation, spectra and levels, so the errors with those are untested.", "properties": {"density": {"bar": "met", "least_change_taken_as_resolved": "10%"}, "Young's modulus": {"bar": "missed, with an error in a change of 20%, against a bar of 13% and 44% for predicting no change", "least_change_taken_as_resolved": "22%"}, "refractive index": {"bar": "missed, with an error in a change of 11%, against a bar of 3.5% and 22% for predicting no change", "least_change_taken_as_resolved": "13%"}, "mean bond length": {"bar": "missed, with an error in a change of 2.7% among films, against a bar of 2% and 22% for predicting no change", "least_change_taken_as_resolved": "4%"}, "mean coordination number": {"bar": "missed, with an error in a change of 13% (15% among films), against a bar of 10% and 69% for predicting no change", "least_change_taken_as_resolved": "17%"}}, "failed": {"Tauc gap, between like materials": "an error in a change of 29%, against a bar of 9% and 24% for predicting no change"}}, "atoms_in_the_cell": {"Ge": 33, "Sb": 28, "Te": 42}, "density_g_per_cm3": 5.667, "youngs_modulus_gpa": null, "mean_coordination": 3.029, "mean_bond_length_angstrom": 2.733, "formation_energy_ev_per_atom": 0.078, "refractive_index": 4.826, "tauc_gap_ev": 0.477, "bulk_modulus_gpa": null, "shear_modulus_gpa": null, "hse06_gap_between_levels_at_gamma_ev": 0.403, "failures": ["It gave no response to a field. As VASP had left it, its gap in r²SCAN is under 0.25 eV, which is too narrow for a finite field."], "structure_from_the_learned_potential": {"cubic_cell_side_angstrom": 14.662, "positions_angstrom": {"Ge": [[3.274, 12.158, 3.699], [4.982, 13.3, 12.617], [5.002, 7.912, 1.102], [5.807, 0.094, 9.154], [4.946, 7.922, 13.333], [12.281, 12.395, 2.502], [5.093, 5.643, 2.229], [4.72, 9.958, 10.538], [3.732, 5.901, 12.602], [4.925, 3.962, 11.648], [12.791, 14.216, 9.222], [7.161, 8.03, 12.138], [9.305, 10.861, 4.534], [13.605, 2.253, 4.216], [0.295, 6.202, 5.786], [7.174, 3.25, 12.613], [7.022, 9.266, 1.604], [0.982, 13.067, 3.746], [7.296, 5.237, 3.467], [4.59, 3.121, 2.343], [11.598, 0.145, 13.424], [0.908, 3.313, 3.215], [1.026, 5.834, 3.367], [9.806, 5.891, 0.717], [12.539, 14.353, 1.021], [10.224, 13.058, 12.385], [10.141, 5.689, 11.807], [12.926, 3.152, 6.406], [12.303, 12.914, 4.882], [14.574, 12.381, 12.309], [11.669, 10.784, 10.075], [14.077, 14.647, 4.95], [7.064, 10.946, 3.485]], "Sb": [[1.509, 6.268, 11.096], [7.851, 12.546, 13.578], [13.54, 5.132, 14.266], [3.16, 1.255, 5.958], [2.92, 6.1, 8.489], [14.365, 8.624, 11.568], [2.662, 1.331, 3.094], [2.788, 13.175, 10.93], [9.851, 2.701, 4.667], [1.905, 4.157, 6.532], [3.029, 9.522, 4.395], [12.929, 8.338, 1.589], [6.605, 13.568, 2.785], [13.082, 10.737, 6.262], [3.258, 0.973, 9.503], [14.626, 11.3, 1.996], [3.494, 11.427, 8.753], [0.754, 14.576, 7.241], [9.297, 5.513, 5.227], [6.2, 12.265, 8.246], [2.829, 9.317, 1.516], [10.731, 2.341, 10.621], [3.665, 0.373, 14.328], [8.078, 8.451, 8.12], [7.539, 1.041, 5.09], [14.529, 4.002, 11.73], [0.861, 7.048, 0.922], [12.113, 2.21, 1.996]], "Te": [[4.647, 13.47, 5.535], [8.622, 3.648, 1.841], [1.094, 11.83, 6.156], [0.1, 2.78, 8.241], [8.99, 13.799, 1.25], [2.891, 4.697, 0.092], [0.357, 13.739, 0.361], [10.908, 1.837, 7.289], [8.762, 7.606, 2.616], [5.77, 9.515, 5.205], [3.515, 6.161, 4.329], [11.971, 11.161, 12.868], [6.801, 0.412, 11.546], [9.83, 13.184, 5.648], [0.011, 2.679, 0.766], [8.439, 9.724, 14.09], [14.131, 9.077, 4.134], [8.481, 4.027, 10.26], [5.981, 1.746, 0.567], [12.254, 7.554, 13.144], [12.21, 4.749, 10.182], [12.462, 5.699, 6.324], [4.429, 12.292, 1.287], [4.776, 3.918, 9.056], [0.822, 8.172, 7.501], [14.083, 11.826, 9.453], [2.959, 2.242, 12.122], [12.144, 5.767, 2.48], [3.277, 9.895, 12.708], [7.528, 1.585, 7.877], [7.123, 11.106, 10.71], [13.694, 0.264, 11.77], [7.375, 5.884, 7.222], [7.309, 5.822, 13.744], [10.674, 2.565, 13.508], [10.179, 13.324, 9.796], [10.597, 10.498, 2.259], [5.412, 7.55, 9.812], [9.893, 8.052, 10.404], [10.249, 9.006, 6.149], [12.896, 8.079, 9.18], [5.753, 3.196, 4.816]]}}, "structure_relaxed_by_dft": {"cubic_cell_side_angstrom": 14.845, "positions_angstrom": {"Ge": [[3.273, 12.327, 3.731], [5.015, 13.523, 12.677], [5.065, 7.934, 1.157], [5.906, 14.843, 9.177], [5.138, 7.835, 13.554], [12.413, 12.679, 2.58], [5.108, 5.607, 2.163], [5.047, 10.065, 10.695], [3.922, 5.788, 12.852], [5.079, 3.763, 11.991], [12.827, 14.224, 9.413], [7.425, 7.632, 12.579], [9.363, 11.025, 4.469], [13.712, 2.206, 4.395], [0.366, 5.958, 5.824], [7.426, 3.2, 12.914], [7.168, 9.23, 1.506], [0.998, 13.453, 3.88], [7.408, 5.42, 3.543], [4.539, 3.043, 2.422], [11.427, 0.426, 13.684], [0.81, 3.154, 3.218], [1.154, 5.634, 3.49], [10.023, 5.575, 0.919], [12.459, 14.737, 1.113], [10.022, 13.457, 12.662], [9.679, 6.555, 11.792], [13.059, 3.204, 6.58], [12.359, 13.061, 5.029], [14.423, 12.872, 12.835], [11.506, 10.968, 10.699], [14.123, 14.785, 5.2], [7.158, 10.995, 3.326]], "Sb": [[1.948, 6.18, 11.066], [7.591, 12.406, 13.54], [13.757, 6.018, 14.11], [3.129, 1.038, 6.024], [3.361, 5.915, 8.501], [1.062, 8.922, 10.977], [2.555, 1.118, 3.137], [2.831, 13.244, 10.987], [9.886, 2.747, 4.832], [1.965, 3.987, 6.724], [3.021, 9.661, 4.278], [12.817, 8.229, 1.925], [6.611, 13.624, 2.753], [13.136, 10.835, 6.348], [3.33, 0.854, 9.579], [14.842, 11.757, 2.003], [3.628, 11.42, 8.925], [0.691, 14.628, 7.432], [9.343, 5.558, 5.455], [6.254, 12.37, 8.2], [2.81, 9.357, 1.43], [10.923, 2.895, 10.837], [3.656, 0.276, 14.468], [7.966, 8.546, 8.027], [7.526, 1.119, 5.152], [14.743, 4.326, 12.008], [0.726, 7.155, 1.271], [12.157, 2.382, 2.216]], "Te": [[4.748, 13.529, 5.637], [8.59, 3.507, 2.093], [1.032, 11.915, 6.221], [0.067, 2.712, 8.399], [8.743, 13.911, 0.955], [2.861, 4.904, 0.229], [0.123, 14.239, 0.37], [10.999, 2.017, 7.555], [8.895, 7.589, 2.558], [5.756, 9.529, 4.961], [3.576, 6.137, 4.35], [11.937, 11.73, 13.407], [6.868, 0.352, 11.57], [9.845, 13.345, 5.638], [14.532, 3.137, 0.79], [8.627, 9.566, 14.146], [14.264, 9.36, 4.039], [8.53, 4.386, 10.541], [5.926, 1.63, 0.578], [13.836, 8.627, 12.815], [12.549, 5.211, 10.456], [12.753, 5.791, 6.608], [4.509, 12.366, 1.259], [5.034, 3.764, 9.358], [1.303, 8.138, 7.055], [13.888, 11.762, 9.639], [2.973, 2.092, 12.214], [12.062, 5.744, 2.96], [3.834, 10.081, 12.995], [7.645, 1.495, 7.944], [7.435, 11.162, 10.657], [13.492, 0.432, 11.95], [7.116, 6.004, 7.105], [7.285, 5.55, 14.353], [10.865, 2.978, 13.758], [10.216, 13.443, 10.012], [10.673, 10.841, 2.199], [5.635, 7.67, 9.947], [10.263, 7.912, 9.543], [10.244, 9.175, 6.062], [14.137, 7.978, 8.955], [5.671, 3.208, 4.934]]}}, "structure_as_vasp_had_left_it": {"cubic_cell_side_angstrom": 14.844, "positions_angstrom": {"Ge": [[3.311, 12.31, 3.77], [4.954, 13.46, 12.719], [5.092, 8.008, 1.172], [5.935, 0.001, 9.241], [5.155, 7.889, 13.559], [12.415, 12.685, 2.582], [5.07, 5.642, 2.118], [4.981, 10.061, 10.695], [3.912, 5.845, 12.841], [5.07, 3.813, 11.978], [12.862, 14.124, 9.428], [7.449, 7.698, 12.537], [9.345, 11.082, 4.498], [13.758, 2.22, 4.352], [0.354, 6.005, 5.777], [7.427, 3.24, 12.88], [7.199, 9.296, 1.517], [1.014, 13.356, 3.92], [7.403, 5.439, 3.522], [4.618, 3.031, 2.408], [11.434, 0.379, 13.67], [0.826, 3.24, 3.176], [1.106, 5.743, 3.411], [10.016, 5.581, 0.866], [12.461, 14.731, 1.11], [10.107, 13.347, 12.678], [9.757, 6.576, 11.75], [13.076, 3.198, 6.539], [12.392, 13.083, 5.028], [14.507, 12.885, 12.887], [11.658, 10.749, 10.857], [14.187, 14.803, 5.182], [7.142, 11.073, 3.348]], "Sb": [[1.865, 6.21, 11.118], [7.648, 12.405, 13.534], [13.655, 5.766, 14.198], [3.159, 1.13, 6.023], [3.304, 5.967, 8.542], [0.825, 8.933, 11.072], [2.6, 1.22, 3.099], [2.791, 13.271, 10.972], [9.896, 2.736, 4.791], [1.996, 4.047, 6.659], [3.021, 9.628, 4.314], [12.797, 8.236, 1.885], [6.58, 13.707, 2.751], [13.132, 10.846, 6.349], [3.352, 0.883, 9.572], [14.831, 11.709, 2.018], [3.622, 11.457, 8.908], [0.718, 14.678, 7.447], [9.362, 5.567, 5.426], [6.281, 12.378, 8.23], [2.855, 9.462, 1.461], [10.851, 2.807, 10.785], [3.632, 0.316, 14.48], [7.967, 8.564, 7.983], [7.557, 1.071, 5.176], [14.704, 4.254, 11.979], [0.7, 7.21, 1.132], [12.13, 2.377, 2.224]], "Te": [[4.763, 13.589, 5.651], [8.585, 3.516, 2.068], [1.015, 11.896, 6.252], [0.099, 2.742, 8.354], [8.77, 13.868, 0.994], [2.881, 4.953, 0.253], [0.157, 14.264, 0.44], [11.027, 1.989, 7.513], [8.899, 7.591, 2.54], [5.775, 9.559, 4.983], [3.543, 6.156, 4.316], [12.047, 11.709, 13.529], [6.875, 0.302, 11.651], [9.89, 13.374, 5.708], [14.523, 3.098, 0.741], [8.701, 9.613, 14.162], [14.241, 9.355, 4.024], [8.529, 4.423, 10.505], [5.974, 1.583, 0.571], [13.481, 8.395, 12.715], [12.483, 5.126, 10.436], [12.731, 5.786, 6.556], [4.458, 12.383, 1.28], [5.003, 3.798, 9.343], [1.268, 8.167, 7.079], [13.967, 11.684, 9.692], [2.978, 2.117, 12.215], [12.073, 5.737, 2.922], [3.768, 10.094, 12.996], [7.663, 1.505, 7.982], [7.396, 11.115, 10.686], [13.51, 0.408, 11.946], [7.132, 6.008, 7.093], [7.292, 5.597, 14.315], [10.793, 2.904, 13.718], [10.297, 13.195, 10.046], [10.668, 10.848, 2.237], [5.588, 7.666, 9.951], [10.281, 8.006, 9.52], [10.201, 9.157, 6.027], [14.083, 7.862, 8.966], [5.711, 3.187, 4.915]]}}, "notes_on_the_results": {"why_null": "Values of youngs_modulus_gpa, bulk_modulus_gpa and shear_modulus_gpa that aren't known to be sound are left out."}, "run_times": ["melt and quench on a learned NEP in LAMMPS, and an anneal on PET-MAD-S 1.6, 6 runs (97 to 103 atoms): 675 to 1,376 s each on 4 vCPUs (AMD EPYC, Intel Xeon).", "r²SCAN+rVV10 relaxation in our DFT code, 6 runs (97 to 103 atoms): 81 to 167 s each on 8 vCPUs (AMD EPYC, Intel Xeon).", "r²SCAN optical spectrum and HSE06 levels in our DFT code, 6 runs (97 to 103 atoms): 124 to 195 s each on 16 vCPUs (AMD EPYC)."]}